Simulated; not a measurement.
{"formula": "C17H18N2OS", "space_group": "P-1", "property": "relaxed structure and formation energy", "method": {"name": "r²SCAN+rVV10", "program": "dft", "known_error": "On molecular and organic crystals with hydrogen in our tests, none with a Hubbard U, it put 14 formation energies 0.1 eV per atom below their measured enthalpies, and made volumes 5% too small, on average. Its competing phases and elements may have used any of our builds. Put on one zero, their energies agreed within 0.13 meV per atom in nine of ten, but about one magnetic run in fifty ended in another state."}, "notes": ["The hull is built from a list of measured and predicted phases of these elements, in the same method. Most of those were relaxed by a learned potential and then loosely by DFT, which in a few left the potential's cell as it was.", "The formation energy leaves out zero-point energy, which matters with so much hydrogen, and in our tests those of compounds rich in N–H bonds lay 0.06 to 0.19 eV per atom below their measured enthalpies.", "The cohesive energy is relative to free atoms, and not to free molecules.", "An organic compound can lie far above the hull and still keep, since its bonds change only over high barriers.", "The groups are judged by their atoms' distances, and leave out bonds to metals.", "A label such as C1 counts that element's sites, in the structure's order.", "The formation energy is relative to graphite, H₂ molecules, O₂ molecules, N₂ molecules and orthorhombic S₈.", "Our list of phases has no other structure of this formula, so none was compared.", "In a crystal of molecules, the gap in r²SCAN+rVV10 was typically 35 to 45% narrower than by G₀W₀ in our tests."], "caution": "Some of these results are doubtful; see the notes after them.", "structure": {"cell": {"a": 7.107, "b": 8.947, "c": 12.67, "alpha": 98.11, "beta": 107.35, "gamma": 96.71}, "sites": [["C", "2i", 0.0091, 0.0642, 0.3262], ["C", "2i", 0.0299, 0.223, 0.3289], ["C", "2i", 0.0805, 0.6875, 0.6214], ["C", "2i", 0.1315, 1.0018, 0.6301], ["C", "2i", 0.1269, 0.4759, 0.8996], ["C", "2i", 0.1614, 0.2943, 0.2715], ["C", "2i", 0.1339, 0.3328, 0.9296], ["C", "2i", 0.1406, -0.0311, 0.2837], ["C", "2i", 0.2203, 0.756, 0.5785], ["C", "2i", 0.2468, 0.9137, 0.5842], ["C", "2i", 0.2711, 0.5377, 0.8575], ["C", "2i", 0.2832, 0.2501, 0.9185], ["C", "2i", 0.2899, 0.0987, 0.956], ["C", "2i", 0.4129, 0.7792, 0.1397], ["C", "2i", 0.418, 0.4542, 0.8434], ["C", "2i", 0.4281, 0.3102, 0.8736], ["C", "2i", 0.4413, 0.5082, 0.3063], ["H", "2i", 0.0101, 0.5391, 0.909], ["H", "2i", 0.0224, 0.2833, 0.963], ["H", "2i", 0.0616, 0.5647, 0.6191], ["H", "2i", 0.1497, 0.124, 0.6311], ["H", "2i", 0.1215, 0.8543, 0.303], ["H", "2i", 0.1081, -0.0413, 0.193], ["H", "2i", 0.1627, 0.0665, 0.9841], ["H", "2i", 0.2706, 0.6497, 0.8342], ["H", "2i", 0.2897, 0.0076, 0.8885], ["H", "2i", 0.2981, 0.021, 0.3223], ["H", "2i", 0.3081, 0.6871, 0.5411], ["H", "2i", 0.3346, 0.3822, 0.151], ["H", "2i", 0.3181, 0.4382, 0.4204], ["H", "2i", 0.3055, 0.7161, 0.17], ["H", "2i", 0.3319, 0.8093, 0.0597], ["H", "2i", 0.3547, 0.969, 0.5507], ["H", "2i", 0.426, 0.1034, 0.0263], ["H", "2i", 0.4791, 0.8867, 0.1996], ["O", "2i", 0.1467, 0.2443, 0.1733], ["N", "2i", 0.297, 0.4211, 0.3357], ["N", "2i", 0.4362, 0.4757, 0.1994], ["S", "2i", 0.3915, 0.3555, 0.595]], "relaxed_in": "r²SCAN+rVV10", "before_relaxation": {"source": "a measured one from the Crystallography Open Database", "space_group": "P-1", "cell": {"a": 7.381, "b": 9.21, "c": 12.958, "alpha": 103.46, "beta": 102.89, "gamma": 101.41}, "sites": [["C", "2i", 0.0111, 0.0873, 0.3307], ["C", "2i", 0.0113, 0.2387, 0.3288], ["C", "2i", 0.112, 0.6853, 0.6267], ["C", "2i", 0.1218, 0.9884, 0.6246], ["C", "2i", 0.1382, 0.4481, 0.8978], ["C", "2i", 0.1387, 0.3181, 0.2713], ["C", "2i", 0.1452, 0.3156, 0.9303], ["C", "2i", 0.1542, 0.0096, 0.2893], ["C", "2i", 0.243, 0.7636, 0.5821], ["C", "2i", 0.2481, 0.915, 0.5825], ["C", "2i", 0.2788, 0.5098, 0.8527], ["C", "2i", 0.29, 0.2412, 0.9181], ["C", "2i", 0.2932, 0.0987, 0.9562], ["C", "2i", 0.4131, 0.7791, 0.1464], ["C", "2i", 0.4224, 0.4355, 0.8392], ["C", "2i", 0.4316, 0.3014, 0.8703], ["C", "2i", 0.4501, 0.5159, 0.3123], ["H", "2i", 0.0378, 0.4964, 0.9063], ["H", "2i", 0.0492, 0.2744, 0.9615], ["H", "2i", 0.1069, 0.5814, 0.6267], ["H", "2i", 0.1258, 0.0915, 0.6229], ["H", "2i", 0.1286, 0.9034, 0.2944], ["H", "2i", 0.1414, 0.0079, 0.2121], ["H", "2i", 0.1856, 0.0754, 0.9876], ["H", "2i", 0.2769, 0.6016, 0.8314], ["H", "2i", 0.2811, 0.011, 0.8931], ["H", "2i", 0.2852, 0.0672, 0.3346], ["H", "2i", 0.328, 0.7133, 0.5518], ["H", "2i", 0.329, 0.4249, 0.1611], ["H", "2i", 0.329, 0.438, 0.4106], ["H", "2i", 0.3287, 0.7229, 0.1809], ["H", "2i", 0.3371, 0.7815, 0.0747], ["H", "2i", 0.3389, 0.9691, 0.5537], ["H", "2i", 0.415, 0.1172, 0.0126], ["H", "2i", 0.4726, 0.8852, 0.1945], ["O", "2i", 0.0985, 0.2859, 0.1703], ["N", "2i", 0.3013, 0.4281, 0.3407], ["N", "2i", 0.4302, 0.4933, 0.2046], ["S", "2i", 0.3615, 0.3602, 0.5865]]}}, "values": {"formation_energy_eV_per_atom": -0.107, "energy_above_hull_meV_per_atom": 147, "cohesive_energy_eV_per_atom": 4.94, "band_gap_eV": 2.97, "gap_is_direct": false, "least_direct_gap_eV": 2.98, "density_g_per_cm3": 1.32, "volume_Å3_per_atom": 9.62, "magnetic_order": "none", "covalent_groups_of_non_metals_per_formula_unit": {"C17H18N2OS": 1}, "dimensions_of_bonding": 0, "is_polar": false, "nearest_neighbours_Å": {"H–N": 1.02, "C–H": 1.08, "C–O": 1.23, "C–N": 1.33, "C–C": 1.38, "C–S": 1.68}, "neighbours": {"C1, C2, C12 and C16": "3 C at 1.39 to 1.50 Å", "C3, C4, C5, C7, C9, C10 and C11": "1 H at 1.08 to 1.09 Å and 2 C at 1.38 to 1.40 Å (C–C–C 119 to 121°)", "C6": "1 O at 1.23 Å, 1 N at 1.38 Å and 1 C at 1.49 Å", "C8, C13 and C14": "3 H at 1.09 Å and 1 C at 1.49 to 1.50 Å", "C15": "2 C at 1.39 and 1.40 Å and 1 N at 1.43 Å", "C17": "2 N at 1.33 and 1.39 Å (116° apart) and 1 S at 1.68 Å", "H1, H2, H3, H4, H5, H6, H7, H8, H9, H10, H11, H14, H15, H16, H17 and H18": "1 C at 1.08 to 1.09 Å", "H12": "1 N at 1.02 Å, facing 1 O at 1.82 Å (N–H···O 135°)", "H13": "1 N at 1.02 Å, facing 1 S at 2.36 Å (N–H···S 152°)", "O": "1 C at 1.23 Å", "N1 and N2": "1 H at 1.02 Å and 2 C at 1.33 to 1.43 Å (C–N–C 124 to 128°)", "S": "1 C at 1.68 Å"}, "lowest_mixture_of_other_formulas": [{"formula": "C", "share_of_atoms": 0.385}, {"formula": "(NH4)2S", "space_group": "Fm-3m", "share_of_atoms": 0.282, "formation_energy_eV_per_atom": -0.377, "structure_is_from": "OQMD"}, {"formula": "CH4", "space_group": "I-43m", "share_of_atoms": 0.256, "formation_energy_eV_per_atom": -0.258, "structure_is_from": "the Materials Project"}, {"formula": "H2O", "space_group": "R-3", "share_of_atoms": 0.077, "formation_energy_eV_per_atom": -1.067, "structure_is_from": "the Materials Project"}], "energy_above_that_mixture_meV_per_atom": 147}, "measured": ["Measured at 173 K: a = 7.381 Å, b = 9.210 Å, c = 12.958 Å, α = 103.46°, β = 102.89° and γ = 101.41° (Acta Crystallographica E, 2007; COD 2212593). The relaxed volume is 6.8% smaller. In the measured cell, the relaxed fractional coordinates put the farthest atom 0.57 Å from its measured place."], "notes_on_the_results": {"notes": ["DFT reaches this structure both by itself and after a learned potential has taken the relaxation's first steps. No distortion of lower symmetry was looked for, except any that an order of spins or orbitals brings, so the crystal may be unstable against one.", "The crystal's relaxation moved far from the starting structure.", "Its volume ends 7% smaller than in the measured structure from which it began. The calculation leaves out thermal and zero-point expansion.", "The strongest bonds, judged by their lengths, form separate C₁₇H₁₈ON₂S groups, and the shortest contact between those is H–H at 2.19 Å. Between atoms other than H it is C–C at 3.26 Å.", "No moments survive from a start with parallel spins.", "The band gap is indirect, from Γ to the zone-boundary point k = (−0.5, 0.5, 0.5). The least direct gap lies at the zone-boundary point k = (−0.5, 0.5, 0.5). Here k is in the reciprocal axes of the conventional cell."]}, "run_times": {"relaxation_and_ground_state": ["The learned potential PET-MAD, first guess at the structure, which DFT may not use (78 atoms): 2.5 min on 4 vCPUs (AMD EPYC).", "r²SCAN+rVV10 single point, 2 runs (78 atoms, spin-polarised): 27 s (18 k-points) and 34 s (12 k-points) on 16 vCPUs (Intel Xeon).", "r²SCAN+rVV10 relaxation, 5 runs (78 atoms): from 11 s (18 k-points, 2 steps) to 38 s (72 k-points, 2 steps) on 16 vCPUs, summing to 2.1 min.", "r²SCAN+rVV10 single point with band energies, 2 runs (78 atoms, 18 k-points): 23 s (bands at 14 k-points) and 24 s (bands at 67 k-points) on 16 vCPUs.", "Together these used 72 vCPU-minutes."]}}